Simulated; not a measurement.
{"formula": "LaMgPdGe2", "space_group": "I-4m2", "property": "electric field gradients and quadrupole couplings", "method": {"name": "r²SCAN", "program": "our DFT code", "known_error": "In our tests on 74 crystals, 83 quadrupole couplings of various elements lay typically 10% from the measured ones, and within 25% four times in five, though small ones can be far off."}, "notes": ["The gradients are for atoms at rest. Vzz is the tensor's principal value of largest size. A coupling is the size of eQVzz/h, for the isotope's tabulated quadrupole moment Q (Stone, IAEA, INDC(NDS)-0833, 2021).", "The gradient at Pd is what is left of large parts that cancel. In our repeats of gradients over 0.3 × 10²¹ V/m² that passed our other checks, our DFT code's and VASP's sizes differed by over a quarter at 3 of 36 sites of Pd and 12 of 55 of Pt."], "caution": "Some of these results are doubtful; see the notes after them.", "values": {"sites": {"La": {"Vzz_1e21_V_per_m2": 3.67, "asymmetry": 0.0, "Vzz_axis": "along c", "isotope": "139La", "quadrupole_coupling_size_MHz": 18.3, "highest_NQR_line_MHz": 3.92}, "Mg": {"Vzz_1e21_V_per_m2": -0.46, "asymmetry": 0.0, "isotope": "25Mg", "quadrupole_coupling_size_MHz": 2.21, "highest_NQR_line_MHz": 0.664}, "Pd": {"Vzz_1e21_V_per_m2": -1.88, "asymmetry": 0.0, "isotope": "105Pd", "quadrupole_coupling_size_MHz": 30.0, "highest_NQR_line_MHz": 8.99}, "Ge": {"Vzz_1e21_V_per_m2": 8.01, "asymmetry": 0.82, "isotope": "73Ge", "quadrupole_coupling_size_MHz": 37.9, "highest_NQR_line_MHz": 5.96}}}, "structure": {"cell": {"a": 4.265, "c": 11.148}, "sites": [["La", "2a", 0, 0, 0], ["Mg", "2c", 0, 0.5, 0.25], ["Pd", "2d", 0, 0.5, 0.75], ["Ge", "4e", 0, 0, 0.3882]], "relaxed_in": "r²SCAN", "starting_structure": "a calculated one from the Open Quantum Materials Database"}, "ground_state": {"method": "r²SCAN", "program": "our DFT code", "energy_above_hull_meV_per_atom": 0, "magnetic_order": "none"}, "notes_on_the_results": {"notes": ["At Mg, Pd and Ge, a coarser mesh of k-points may change the gradient by up to a quarter, or by 0.04 × 10²¹ V/m² where it is small.", "Where the asymmetry is near 1, Vzz's sign and axis say little."]}, "run_times": {"this_property": ["Our DFT code, r²SCAN single point with electric field gradients, 2 runs (5 atoms): 30 s (1,944 k-points) and 54 s (4,000 k-points) on 4 vCPUs (AMD EPYC)."]}}